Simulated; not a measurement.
{"formula": "AgCuS", "space_group": "Pnma", "property": "phonon spectrum", "method": {"name": "harmonic phonons by finite displacements in r²SCAN", "program": "The DFT code for the forces and phonopy 4.13 for the interpolation, with our own scripts for the force constants and sums", "known_error": "In our tests of r²SCAN on insulators without moments, the highest optical frequency at Γ, without any longitudinal shift, was typically 1.3% from the measured one (91 crystals) and the entropy at 298 K 1.2% (62), with nine in ten within about 6 and 4%, but one soft polar mode was 30% too low."}, "notes": ["The force constants are from frozen waves at 8 distinct wavevectors, on a superlattice that is at least 7 Å across.", "The LO–TO splitting is from Born charges and ε∞ found by perturbation theory with r²SCAN.", "On a superlattice under 10 Å across the displacements may be off by 5% or more, since it has few of the long waves on which they rest.", "The sums over the modes are given whether or not the crystal survives to each temperature, and leave out anharmonicity and thermal expansion.", "An instability between the calculated wavevectors could be missed, as could a weak one to a uniform strain.", "The Debye temperature is that of a Debye spectrum with the same mean frequency, and can lie far from the usual one, which rests on the sound waves.", "The dispersion's lines are in the reciprocal axes of the conventional cell, and run from Γ up to the wave that doubles the primitive cell. A point with * is interpolated, which is least sure for the lowest branches, and can make a real mode imaginary. At ζ = 0 the longitudinal modes have their shift for that direction. On a superlattice under 10 Å across, a low mode with * can be off by half or more, as one was in our test of HfVGe.", "Wavevectors q are in the reciprocal axes of the conventional cell.", "The remaining notes are on the crystal's structure and ground state.", "A measured crystal that otherwise matches it is reported with a distortion to a lower symmetry, which the calculated one lacks.", "r²SCAN puts Cu's and Ag's filled d levels too high, so such a compound's gap is typically 0.6 to 1.1 eV too narrow, and can close."], "values": {"has_imaginary_modes": false, "highest_frequency_cm-1": 347, "optical_frequencies_at_gamma_cm-1": [31, 31, 40, 45, 47, 48, 54, 55, 55, 57, 59, 63, 70, 80, 81, 100, 100, 123, 138, 142, 147, 208, 252, 256, 262, 266, 267, 288, 291, 319, 325, 337, 343], "frequencies_at_zone_boundary_cm-1": {"q = (1/2, 0, 0)": [22, 22, 24, 24, 38, 38, 47, 47, 50, 50, 55, 55, 62, 62, 76, 76, 79, 79, 101, 101, 118, 118, 142, 142, 242, 242, 251, 251, 274, 274, 289, 289, 322, 322, 340, 340], "q = (0, 1/2, 1/2)": [23, 23, 26, 26, 38, 38, 50, 50, 55, 55, 61, 61, 70, 70, 85, 85, 86, 86, 136, 136, 159, 159, 160, 160, 226, 226, 259, 259, 306, 306, 307, 307, 331, 331, 334, 334], "q = (1/2, 1/2, 1/2)": [25, 25, 25, 25, 46, 46, 46, 46, 57, 57, 57, 57, 84, 84, 84, 84, 103, 103, 103, 103, 160, 160, 160, 160, 245, 245, 245, 245, 307, 307, 307, 307, 332, 332, 332, 332], "q = (0, 0, 1/2)": [30, 30, 30, 30, 37, 37, 48, 48, 49, 49, 60, 60, 62, 62, 76, 76, 96, 96, 105, 105, 120, 120, 144, 144, 234, 234, 268, 268, 306, 306, 306, 306, 311, 311, 314, 314], "q = (1/2, 0, 1/2)": [31, 31, 32, 32, 45, 45, 47, 47, 60, 60, 63, 63, 66, 66, 66, 66, 96, 96, 101, 101, 122, 122, 134, 134, 255, 255, 256, 256, 308, 308, 308, 308, 309, 309, 310, 310], "q = (0, 1/2, 0)": [31, 31, 34, 34, 47, 47, 48, 48, 54, 54, 65, 65, 80, 80, 86, 86, 88, 88, 136, 136, 158, 158, 158, 158, 226, 226, 262, 262, 316, 316, 316, 316, 327, 327, 331, 331], "q = (1/2, 1/2, 0)": [31, 31, 31, 31, 48, 48, 48, 48, 64, 64, 64, 64, 86, 86, 86, 86, 105, 105, 105, 105, 158, 158, 158, 158, 247, 247, 247, 247, 316, 316, 316, 316, 329, 329, 329, 329]}, "dispersion_cm-1": {"(ζ, 0, 0)": {"ζ = 0": [0, 0, 0, 31, 35, 40, 45, 47, 48, 54, 55, 55, 57, 59, 63, 70, 80, 81, 100, 100, 123, 138, 142, 147, 208, 252, 256, 262, 266, 278, 288, 291, 319, 325, 337, 343], "ζ = 1/4*": [12, 13, 26, 30, 30, 43, 43, 47, 48, 54, 55, 57, 60, 62, 63, 73, 80, 81, 98, 105, 115, 133, 142, 144, 221, 251, 252, 260, 268, 277, 288, 290, 320, 324, 338, 342], "ζ = 1/2": [22, 22, 24, 24, 38, 38, 47, 47, 50, 50, 55, 55, 62, 62, 76, 76, 79, 79, 101, 101, 118, 118, 142, 142, 242, 242, 251, 251, 274, 274, 289, 289, 322, 322, 340, 340]}, "(0, ζ, 0)": {"ζ = 0": [0, 0, 0, 31, 31, 40, 45, 47, 48, 54, 55, 55, 57, 63, 64, 70, 80, 81, 100, 100, 123, 138, 142, 147, 208, 252, 256, 262, 266, 267, 291, 301, 319, 325, 337, 343], "ζ = 1/4*": [25, 27, 31, 36, 38, 44, 45, 50, 51, 53, 61, 70, 82, 83, 84, 85, 89, 98, 113, 114, 132, 138, 152, 153, 212, 245, 262, 265, 281, 286, 305, 310, 315, 316, 343, 347], "ζ = 1/2": [31, 31, 34, 34, 47, 47, 48, 48, 54, 54, 65, 65, 80, 80, 86, 86, 88, 88, 136, 136, 158, 158, 158, 158, 226, 226, 262, 262, 316, 316, 316, 316, 327, 327, 331, 331]}, "(0, 0, ζ)": {"ζ = 0": [0, 0, 0, 31, 31, 40, 47, 48, 54, 54, 55, 55, 57, 59, 63, 70, 80, 81, 100, 100, 123, 140, 142, 147, 213, 252, 256, 266, 267, 282, 288, 291, 319, 325, 337, 343], "ζ = 1/4*": [16, 19, 32, 33, 37, 41, 47, 47, 49, 53, 57, 58, 60, 63, 66, 79, 79, 90, 100, 102, 118, 137, 141, 146, 219, 249, 263, 269, 274, 292, 293, 297, 316, 321, 329, 335], "ζ = 1/2": [30, 30, 30, 30, 37, 37, 48, 48, 49, 49, 60, 60, 62, 62, 76, 76, 96, 96, 105, 105, 120, 120, 144, 144, 234, 234, 268, 268, 306, 306, 306, 306, 311, 311, 314, 314]}}, "density_of_states": {"bin_width_cm-1": 20, "percent_of_modes": [0, 12, 17, 10, 11, 5, 5, 6, 1, 0, 0, 3, 6, 4, 3, 10, 6, 2]}, "mean_frequency_cm-1": 148, "mean_frequency_by_element_cm-1": {"Ag": 71, "Cu": 117, "S": 257}, "debye_temperature_of_the_mean_frequency_K": 284, "widest_gap_cm-1": 46, "branch_groups": [{"branches": 24, "range_cm-1": [0, 162], "kinetic_energy_percent": {"Ag": 47, "Cu": 45}}, {"branches": 12, "range_cm-1": [208, 347], "kinetic_energy_percent": {"S": 83, "Cu": 11}}], "zero_point_energy_meV_per_atom": 27.6, "vibrational_free_energy_meV_per_atom": {"50 K": 26, "100 K": 18, "200 K": -9, "298 K": -47, "600 K": -207, "1000 K": -479}, "vibrational_entropy_J_per_K_mol_atoms": {"50 K": 9.2, "100 K": 19.0, "200 K": 32.7, "298 K": 41.8, "600 K": 58.7, "1000 K": 71.3}, "isochoric_heat_capacity_J_per_K_mol_atoms": {"50 K": 11.4, "100 K": 17.1, "200 K": 21.9, "298 K": 23.5, "600 K": 24.5, "1000 K": 24.8}, "isochoric_specific_heat_at_298_K_J_per_g_K": 0.346, "mean_on_site_force_constant_N_per_m": {"Ag": 55, "Cu": 71, "S": 138}, "rms_displacement_along_one_axis_at_298_K_Å": {"Ag": 0.192, "Cu": 0.146, "S": 0.122}, "rms_displacement_along_one_axis_at_0_K_Å": {"Ag": 0.057, "Cu": 0.056, "S": 0.054}, "rms_displacement_by_axis_at_298_K_Å": {"Ag": {"a": 0.145, "b": 0.197, "c": 0.226}, "Cu": {"a": 0.158, "b": 0.125, "c": 0.152}, "S": {"a": 0.13, "b": 0.119, "c": 0.116}}}, "structure": {"cell": {"a": 8.156, "b": 3.98, "c": 6.577}, "sites": [["Ag", "4c", 0.0127, 0.25, 0.1787], ["Cu", "4c", 0.24, 0.25, 0.8015], ["S", "4c", 0.2268, 0.25, 0.4519]], "relaxed_in": "r²SCAN", "starting_structure": "a measured one from the Crystallography Open Database"}, "ground_state": {"method": "r²SCAN", "program": "dft", "energy_above_hull_meV_per_atom": 17, "magnetic_order": "none"}, "notes_on_the_results": {"notes": ["The optical frequencies at Γ are without the shift of the longitudinal modes, which takes none above the highest.", "The zone's boundary is listed only where a wave doubles the cell. The softest mode there has 70% of its kinetic energy on Ag, 20% on Cu and 10% on S, and moves the atoms mostly along c. Ag moves furthest.", "The remaining notes are on the crystal's structure and ground state.", "The crystal's relaxation began in space group Pmc2_1 with 12 atoms in the primitive cell, and ended within 0.03 Å of the higher symmetry of space group Pnma."]}, "run_times": {"this_property": ["r²SCAN single point (12 atoms, 256 k-points): 33 s on 4 vCPUs (AMD EPYC).", "r²SCAN single point, 50 runs: from 17 s (12 atoms, 256 k-points) to 91 s (24 atoms, 128 k-points) on 16 vCPUs, summing to 36 min.", "r²SCAN DFPT permittivity and Born charges with their ground state (12 atoms, 200 k-points, further k-points of its own for the field's response): 61 s on 16 vCPUs (AMD EPYC).", "phonopy, phonon spectrum and thermal properties from given force constants (12 atoms): 4 s on 4 vCPUs (Intel Xeon).", "phonopy, phonon density of states from given force constants (12 atoms): 2 s on 4 vCPUs (Intel Xeon).", "phonopy, phonon dispersion from given force constants (12 atoms): 1 s on 4 vCPUs (Intel Xeon).", "Together these used 9.9 vCPU-hours."]}}